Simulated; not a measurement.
{"formula": "Fe2SiO4", "space_group": "Pnma", "property": "relaxed structure and ground state", "method": {"name": "r²SCAN+U (U = 2.5 eV on Fe)", "program": "dft", "in_general": "The crystal is relaxed with density functional theory in a plane-wave PAW code, using r²SCAN+U, with spin. That is r²SCAN, a meta-GGA functional, with Dudarev's U of 1.4 eV on Ti, 1 eV on V, 1 eV on Cr, 1.7 eV on Mn, 2.5 eV on Fe, 2.3 eV on Co, 2.4 eV on Ni, 2.7 eV on Mo and 3 eV on W. DFT starts from a learned potential's guess (PET-MAD or PET-OMat) where that lies near the starting structure, and from the starting structure too where the guess goes far. A few collinear magnetic orders are tried wherever a moment survives, and the relaxation keeps the starting symmetry unless such an order, or an order of the orbitals, lowers it. All this is at 0 K, for perfectly ordered crystals, without zero-point energy, spin–orbit coupling or long-range dispersion forces. Each U acts on the metal's d orbitals, made orthogonal to its neighbours' orbitals. Shinagawa et al. fitted the values to oxides' enthalpies and cathodes' voltages (2026, arXiv:2611.35542), and we refitted V's and Fe's to measured enthalpies, since theirs act on other orbitals and are too strong on these. With a U the d electrons can settle in several states. So where a magnetic ion's electrons have a choice of orbitals, or a magnet has little or no gap, the DFT code searches for the lowest state within the cell. Where its orbitals have less symmetry than the crystal, the atoms are free to follow. Bonding puts some charge into orbitals that are formally empty, most often under 0.4 of an electron for each orbital and spin, but up to about 0.75 in those that point at the anions around trivalent or tetravalent Mn or Ni. So a d shell's printed occupations add up to more than its ion's count, by about 0.3 for a divalent ion in an oxide, 1 for a trivalent one, 2 for a tetravalent one, and 2 to 4.5 where it is formally empty.", "caveats": ["The reference energies of O₂, F₂, Cl₂ and each metal with a U, and most values of U, were fitted to measured formation enthalpies, which may have included this crystal's.", "Iron's U was chosen here to suit measured enthalpies, one measured voltage and the measured band gap of Fe₂O₃."]}, "caution": "Some of these results are doubtful; see the notes after them.", "values": {"volume_Å3_per_atom": 11.06, "density_g_per_cm3": 4.37, "formation_energy_eV_per_atom": -2.203, "band_gap_eV": 2.49, "least_direct_gap_eV": 2.57, "magnetic_order": "antiferromagnetic", "net_spin_moment_μB_per_formula_unit": 0.0, "largest_atomic_spin_moment_μB": 3.49}, "structure": {"cell": {"a": 10.502, "b": 6.102, "c": 4.832}, "sites": [["Fe", "4a", 0, 0, 0], ["Fe", "4c", 0.22, 0.25, 0.4846], ["Si", "4c", 0.4024, 0.25, 0.9306], ["O", "4c", 0.0461, 0.25, 0.709], ["O", "4c", 0.4087, 0.25, 0.2672], ["O", "8d", 0.1664, 0.5365, 0.291]], "relaxed_in": "r²SCAN+U (U = 2.5 eV on Fe)", "starting_structure": "a measured one from the Crystallography Open Database", "before_relaxation": {"space_group": "Pnma", "cell": {"a": 10.471, "b": 6.086, "c": 4.818}, "sites": [["Fe", "4a", 0, 0, 0], ["Fe", "4c", 0.22, 0.25, 0.4853], ["Si", "4c", 0.4025, 0.25, 0.9292], ["O", "4c", 0.0471, 0.25, 0.7076], ["O", "4c", 0.4072, 0.25, 0.2687], ["O", "8d", 0.1637, 0.5383, 0.2884]]}}, "measured": ["Measured at 293 K: a = 10.471 Å, b = 6.086 Å and c = 4.818 Å (Smyth, American Mineralogist 60, 1092, 1975; COD 9000469). The relaxed volume is 0.8% larger. In the measured cell, the relaxed fractional coordinates put every atom within 0.04 Å of its measured place."], "notes_on_the_results": {"notes": ["Relaxed Fe₂SiO₄: space group Pnma, 28 atoms in the primitive cell, 11.06 Å³ per atom, 4.37 g/cm³", "Neighbours: Fe1 has 6 O (2 at 2.12, 2 at 2.13 and 2 at 2.25 Å) [FeO₆ octahedron, angles 72 to 108°]. Fe2 has 6 O at 2.06 to 2.30 Å [FeO₆ octahedron, uneven bonds, angles 69 to 116°]. Si has 4 O (1 at 1.63, 2 at 1.64 and 1 at 1.65 Å) [SiO₄ tetrahedron, angles 104 to 115°]. O1 has 1 Si at 1.65 Å and 3 Fe (1 at 2.12 and 2 at 2.13 Å). O2 has 1 Si at 1.63 Å and 3 Fe (2 at 2.12 and 1 at 2.24 Å). O3 has 1 Si at 1.64 Å and 3 Fe (1 at 2.06, 1 at 2.25 and 1 at 2.30 Å). The shortest Fe–Si distance is 2.78 Å, Fe–Fe 3.05 Å and Si–Si 3.74 Å.", "Formation energy: −2.203 eV per atom, from Fe's fitted energy, Si (space group Fd-3m) and O₂'s fitted energy.", "Magnetism: antiferromagnetic, with no net moment. Spins are parallel out to 3.31 Å, and opposed in all of the Fe1–Fe2 pairs at 3.63 Å and in all at 3.72 Å. The spins form alternating (001) layers, 2.4 Å apart. The moments within atomic spheres, whose radii are about 0.4 of each atom's shortest bond and so grow with it, are Fe1 ±3.49, Fe2 ±3.45, O1 ±0.04, O2 ±0.08 μB.", "This is the lowest state found from 38 collinear starts. On the structure relaxed from parallel spins, rougher runs with fewer k-points give the states these energies in meV per Fe, by the share of pairs that are opposed: this order (none of Fe1–Fe1 at 3.05 Å, all of Fe1–Fe2 at 3.63 Å and all of Fe1–Fe1 at 5.78 Å), −14.5; half of Fe1–Fe1 at 3.05 Å, 3/4 of Fe1–Fe2 at 3.63 Å and half of Fe1–Fe1 at 5.78 Å, −12.8; all of Fe1–Fe1 at 3.05 Å, half of Fe1–Fe2 at 3.63 Å and none of Fe1–Fe1 at 5.78 Å, −12.0; parallel, 0. With the full k-points, and relaxed only where that promised a gain, this state lies 14.5 meV per Fe below parallel spins. Relaxing this order promised next to no gain, so its structure is the one to which the parallel start relaxed. The list leaves out further states, from −11.8 up.", "Occupations of the d shells' natural orbitals, out of 1 for each spin, with U = 2.5 eV on Fe: Fe1, majority 1.00 × 3, 0.99 × 2 and minority 0.98, 0.12, 0.09, 0.03 × 2; Fe2, majority 1.00 × 3, 0.99 × 2 and minority 0.99, 0.09 × 2, 0.04, 0.03.", "These electrons may settle in several states, and this is the lowest that a search found in this cell.", "Band gap (r²SCAN+U): 2.49 eV, indirect, from the zone-boundary point k = (0, 0, 0.5) to Γ. The least direct gap is 2.57 eV, at Γ. Here k is in the reciprocal axes of the conventional cell."]}, "run_times": {"this_calculation": ["The learned potential PET-OMat, first guess at the structure, which DFT may not use (28 atoms): 15 s on 4 vCPUs (AMD EPYC).", "r²SCAN+U single point, 27 runs (28 atoms): from 20 s (16 k-points, spin-polarised, light settings) to 5.4 min (36 k-points, spin-polarised) on 4 vCPUs, summing to 26 min.", "r²SCAN+U single point, 20 runs (spin-polarised): from 8 s (28 atoms, 24 k-points, light settings) to 1.8 min (28 atoms, 120 k-points) on 16 vCPUs, summing to 9.7 min.", "r²SCAN+U search for the lowest filling of the orbitals, 2 runs (28 atoms, 8 k-points, spin-polarised, light settings): 18 s to 2.6 min each on 4 vCPUs.", "r²SCAN+U relaxation, 2 runs (28 atoms, spin-polarised): 5.7 min (120 k-points, 6 steps) and 5.7 min (36 k-points, 7 steps) on 16 vCPUs.", "r²SCAN+U single point with band energies, 2 runs (28 atoms, 120 k-points, spin-polarised): 31 s (bands at 10 k-points) and 62 s (bands at 93 k-points) on 16 vCPUs (AMD EPYC).", "Together these used 8.0 vCPU-hours."]}}